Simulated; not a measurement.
{"subject": "Diffusion of one In adatom at an A step (with a square microfacet) of Os(0001)", "series": ["Adatoms at an A step (with a square microfacet) of Os(0001), in which the adatom changes", "In adatoms at an A step (with a square microfacet) of metals' close-packed faces, in which the substrate's metal changes"], "substrate": "The cell has Os₁₀₈ and one adatom, in 8.19 × 19.40 Å at 90°, and is 24.6 Å high. It was cut from the hcp crystal (a = 2.731 Å in r²SCAN+rVV10, and r²SCAN+rVV10's c/a of 1.578), with close-packed rows along x, and its lowest 54 atoms are held. The slab is the vicinal (1 0 -1 8) face, whose straight steps have no kinks and lie only four or five rows apart. The clean slab was relaxed in each semilocal method, also from one random shake, which found nothing lower by over 0.02 eV. No other reconstruction was tried, whatever the real face does.", "method": {"r²SCAN+rVV10": "Plane-wave PAW in the DFT code, with a cutoff of 570 eV (the middle of a smooth one), 4 × 2 k-points shifted off Γ, Gaussian smearing of 0.15 eV extrapolated to zero, and a dipole correction. Sites and saddles were run without spin, unless a test of each found a lower magnetic state. Each site and saddle is converged to 0.03 eV/Å on DFT's own forces, and each saddle's DFT curvature along its path is negative or nearly zero, unless a doubt says otherwise. Forces had an SCF tolerance of 1e-6 eV an atom, which is looser than the default. Each energy had the default, and the program's search for lower electronic states.", "PBEsol": "Converged in the same way at its own lattice constant (-0.1%), with a cutoff of 420 eV. Its points began at r²SCAN+rVV10's, and it had no search of its own for other sites or paths.", "RPBE": "Converged in the same way at its own lattice constant (+1.2%), with a cutoff of 420 eV. r²SCAN+rVV10's points didn't give its barriers, so it had a search of its own, from those paths.", "search": "The learned potential PET-MAD-S v1.6.0, corrected to this case's 25 r²SCAN+rVV10 points, proposed the structures. From 18 unlike places it found 5 sites and traced 4 paths between sites, and 2 exchanges with one surface atom, of which DFT followed the lowest if it came within about 0.6 eV of the hops. Every energy here is DFT's, but which sites a saddle joins, and the stability of each point in other directions, rest on that corrected potential. An exchange that DFT didn't follow can still end far below the adatom's lowest site.", "left_out": "The energies have no zero-point or thermal part, and no spin–orbit coupling. The cell is neutral, and the surface has no defects but those named."}, "known_errors": ["Against 5 measured barriers along steps, r²SCAN+rVV10's median error is 35% (0.27 eV), and against 10 measured Ehrlich–Schwoebel barriers it is 0.15 eV (120% of their mean size), with 0.68 eV the worst. PBEsol's are 39% and 136%, and RPBE's 30% and 98%. Always guessing the median measured value would err by 18% and 0.05 eV (44%), so both miss our marks. It was noticed afterwards that one measured descent probably counts from a trap at the step's brink. Counted so, r²SCAN+rVV10's median error falls to 0.10 eV (85%), which still misses. Real steps have kinks, at which descent can be easier. On flat faces, mostly of metals, r²SCAN+rVV10's barriers have a median error of 26% against 87 measurements, which misses our mark of 20%.", "Against 26 measured adsorption energies of metal atoms, nearly all on metals, r²SCAN+rVV10's median error is 26% (0.53 eV; always guessing the measured median gives 15%), and it binds too strongly in 21. That misses our mark of 10%.", "A harder search from other starts, begun on another potential, was made for 7 random cases of this sort (1 slower one had not ended, and may do worse). It changed none of 27 barriers by over 0.03 eV, and 1 more had a value in only one of the searches. Rearranged structures are only met by chance, and it met one over 0.1 eV below the usual search's lowest in none of those cases.", "In 4 random cases at steps, one more layer with a finer k-mesh and more vacuum changed barriers by a mean of 0.02 eV (4% of their mean size) and at most 0.05 eV, and adsorption energies by a mean of 0.01 eV (1% or less of their mean size) and at most 0.01 eV. It changed one case's Ehrlich–Schwoebel barriers by more, from +0.09 to -0.06 eV by a hop, and from -0.07 to -0.16 by exchange. Wider terraces weren't tried. "], "meanings": "An adsorption energy is from the clean slab and the free atom, and is negative where the atom binds. The terrace's hop runs along the step, between the first and second rows behind the edge's own. A barrier for descending counts from the lowest site at the brink, or from the terrace's if the brink has none. An Ehrlich–Schwoebel barrier is the descent's saddle less that of the terrace's hop. In an exchange the adatom takes the place of an atom of the edge, and pushes it out to the step's foot. Exchange on the terrace and along the foot isn't covered, though on some (100) faces it is the terrace's easier move. Here the descents count from the brink in PBEsol, but from the terrace in RPBE, so those barriers aren't like for like.", "energies_eV": {"barrier for hopping on the terrace": {"r²SCAN+rVV10": 0.059, "PBEsol": 0.06, "RPBE": 0.034}, "barrier for hopping along the step's foot": {"r²SCAN+rVV10": 0.495, "PBEsol": 0.481, "RPBE": 0.388}, "barrier for descending by a hop": {"PBEsol": 0.006, "RPBE": 0.146}, "Ehrlich–Schwoebel barrier, by a hop": {"r²SCAN+rVV10": 0.086, "PBEsol": 0.063, "RPBE": 0.113}, "energy at the step's foot, from the terrace": {"r²SCAN+rVV10": -1.177, "PBEsol": -1.126, "RPBE": -0.874}, "adsorption energy at the step's foot": {"r²SCAN+rVV10": -4.617, "PBEsol": -4.541, "RPBE": -3.52}}, "not_found": ["r²SCAN+rVV10 has no barrier for descending by a hop, as it puts the saddle's structure 0.001 eV below the site's."], "agreement_between_methods": ["The barrier for hopping along the step's foot spans 0.107 eV among these 3 methods, or 24% of their mean size.", "The adsorption energy at the step's foot spans 1.097 eV among these 3 methods, or 26% of their mean size.", "They agree on the sign of each energy that more than one of them gives."], "rates_per_second": {"about": "At 25, 100, 250 and 400 °C, for crossing one copy of that saddle from the site that its barrier counts from, by transition-state theory with no tunnelling or recrossing. Every method takes r²SCAN+rVV10's prefactors, which treat the adatom alone, on a held slab, as a quantum harmonic oscillator. The prefactors haven't been checked against measurements, and an error of 0.1 eV in a barrier changes a rate 49-fold at 25 °C and 5.6-fold at 400 °C.", "hopping on the terrace": {"prefactor": "1.1e12, 1.1e12, 1.1e12, 1.1e12 (from vibrations of 1.3, 1.5 and 3.3 THz at the site, and 1.8 and 3.3 THz across the saddle)", "note": "The barrier is under 3 kT from 25 °C in r²SCAN+rVV10, PBEsol and RPBE. The motion is then no longer by separate hops, and the rate is only a scale.", "r²SCAN+rVV10": "1.1e11, 1.8e11, 3.0e11, 4.0e11", "PBEsol": "1.1e11, 1.7e11, 2.9e11, 3.9e11", "RPBE": "3.0e11, 3.9e11, 5.2e11, 6.2e11", "fastest_over_slowest": "2.8, 2.2, 1.8, 1.6"}, "hopping along the step's foot": {"prefactor": "2.7e12, 2.7e12, 2.7e12, 2.7e12 (from vibrations of 2.2, 3.2 and 3.8 THz at the site, and 2.6 and 3.9 THz across the saddle)", "r²SCAN+rVV10": "1.2e4, 5.5e5, 4.6e7, 5.3e8", "PBEsol": "2.0e4, 8.6e5, 6.2e7, 6.7e8", "RPBE": "7.5e5, 1.5e7, 4.9e8, 3.3e9", "fastest_over_slowest": "64, 28, 11, 6.3"}, "descending by a hop": {"prefactor": "6.0e11, 6.0e11, 6.0e11, 6.0e11 (from vibrations of 0.7, 1.8 and 3.5 THz at the site, and 2.0 and 3.7 THz across the saddle)", "note": "The barrier is under 3 kT from 25 °C in PBEsol, and from 400 °C in RPBE. The motion is then no longer by separate hops, and the rate is only a scale.", "PBEsol": "4.7e11, 5.0e11, 5.2e11, 5.4e11", "RPBE": "2.0e9, 6.4e9, 2.3e10, 4.8e10", "fastest_over_slowest": "2.3e2, 78, 22, 11"}}, "sites_and_saddles_in_r²SCAN+rVV10": {"terrace site": {"nearest_neighbours_A": "1 Os at 2.81, 1 Os at 2.84, 1 Os at 2.85", "distance_beyond_the_edge's_row_A": -3.05, "height_over_the_edge's_row_A": 2.35, "most_displaced_atom_of_the_slab": "Os, by 0.05 Å", "adatom's_Bader_charge_e": 0.43, "adatom's_Hirshfeld_moment_muB": -0.01, "cell's_moment_muB": 0.96, "change_in_the_work_function_eV": -0.22, "atoms_around_the_adatom_A": "In 0.00 0.00 0.00; Os -0.01 -1.06 -2.60; Os 1.39 1.36 -2.07; Os -1.42 1.36 -2.07; Os -0.01 3.53 -1.62; Os 2.73 -1.00 -2.61; Os -2.75 -1.01 -2.61"}, "saddle on the terrace": {"energy_over_the_terrace_site_eV": 0.059, "nearest_neighbours_A": "1 Os at 2.77, 1 Os at 2.79, 1 Os at 3.26", "distance_beyond_the_edge's_row_A": -3.49, "height_over_the_edge's_row_A": 2.42, "most_displaced_atom_of_the_slab": "Os, by 0.05 Å", "adatom's_Bader_charge_e": 0.44, "adatom's_Hirshfeld_moment_muB": -0.01, "cell's_moment_muB": 0.98, "change_in_the_work_function_eV": -0.23, "adatom's_rough_share_of_the_motion_along_the_path": 1.0, "atoms_around_the_adatom_A": "In 0.00 0.00 0.00; Os 0.84 -0.61 -2.57; Os -0.58 1.81 -2.04; Os -1.93 -0.57 -2.57; Os 2.19 1.78 -2.05; Os -0.55 -2.84 -3.10; Os -3.29 1.77 -2.06"}, "site at the brink": {"energy_over_the_terrace_site_eV": 0.146, "nearest_neighbours_A": "2 Os at 2.76, 1 Os at 2.97", "distance_beyond_the_edge's_row_A": -0.36, "height_over_the_edge's_row_A": 2.34, "most_displaced_atom_of_the_slab": "Os, by 0.06 Å", "adatom's_Bader_charge_e": 0.4, "adatom's_Hirshfeld_moment_muB": 0.0, "change_in_the_work_function_eV": -0.25, "atoms_around_the_adatom_A": "In 0.00 0.00 0.00; Os 1.42 0.89 -2.19; Os -1.42 0.89 -2.19; Os 0.00 -1.31 -2.67; Os 2.73 -1.30 -2.68; Os -2.73 -1.30 -2.68"}, "saddle of the descent by a hop, whose barrier isn't given": {"energy_over_the_terrace_site_eV": 0.145, "nearest_neighbours_A": "1 Os at 2.72, 1 Os at 2.73, 1 Os at 3.17", "distance_beyond_the_edge's_row_A": -0.04, "height_over_the_edge's_row_A": 2.34, "most_displaced_atom_of_the_slab": "Os, by 0.06 Å", "adatom's_Bader_charge_e": 0.4, "adatom's_Hirshfeld_moment_muB": 0.0, "change_in_the_work_function_eV": -0.28, "adatom's_rough_share_of_the_motion_along_the_path": 0.99, "atoms_around_the_adatom_A": "In 0.00 0.00 0.00; Os -1.42 0.57 -2.26; Os 1.42 0.57 -2.26; Os 0.00 -1.60 -2.74; Os -2.73 -1.62 -2.75; Os 2.73 -1.62 -2.75"}, "site at the step's foot": {"energy_over_the_terrace_site_eV": -1.177, "nearest_neighbours_A": "2 Os at 2.84, 3 Os at 2.85", "distance_beyond_the_edge's_row_A": 2.47, "height_over_the_edge's_row_A": 0.28, "most_displaced_atom_of_the_slab": "Os, by 0.06 Å", "adatom's_Bader_charge_e": 0.45, "adatom's_Hirshfeld_moment_muB": 0.0, "change_in_the_work_function_eV": -0.05, "atoms_around_the_adatom_A": "In 0.00 0.00 0.00; Os -1.38 -2.35 -0.79; Os 1.38 -2.35 -0.79; Os -1.40 -0.20 -2.47; Os 1.40 -0.20 -2.47; Os 0.00 2.09 -1.94; Os 0.00 -2.52 -2.96; Os -2.74 2.09 -1.99; Os 2.75 2.09 -1.99"}, "saddle along the step's foot": {"energy_over_the_terrace_site_eV": -0.682, "nearest_neighbours_A": "1 Os at 2.71, 1 Os at 2.79, 2 Os at 3.07", "distance_beyond_the_edge's_row_A": 2.78, "height_over_the_edge's_row_A": 0.34, "most_displaced_atom_of_the_slab": "Os, by 0.12 Å", "adatom's_Bader_charge_e": 0.45, "adatom's_Hirshfeld_moment_muB": 0.0, "change_in_the_work_function_eV": -0.08, "adatom's_rough_share_of_the_motion_along_the_path": 0.98, "atoms_around_the_adatom_A": "In 0.00 0.00 0.00; Os 0.00 -0.51 -2.66; Os 0.00 -2.63 -0.91; Os -1.36 1.79 -2.09; Os 1.37 1.79 -2.09; Os -2.74 -0.47 -2.57; Os 2.74 -0.47 -2.57; Os -2.73 -2.63 -0.94; Os 2.73 -2.63 -0.94"}}, "clean_surface": {"work_function_eV": {"r²SCAN+rVV10": 5.12, "PBEsol": 5.11, "RPBE": 4.85}}, "free_atom": {"moment_muB": {"r²SCAN+rVV10": 1.0, "PBEsol": 1.0, "RPBE": 1.0}}, "run_times": ["r²SCAN+rVV10 relaxation of a bulk metal in the DFT code (2 atoms): 18 s on 8 vCPUs (AMD EPYC).", "r²SCAN+rVV10 relaxation of a clean slab (108 atoms): 120 s on one H100.", "search for sites and paths on the learned potential PET-MAD-S v1.6.0 (109 atoms): 330 s on 8 vCPUs (AMD EPYC).", "r²SCAN+rVV10 single points that steer the search in the DFT code, 4 runs (109 atoms): 12 to 28 s each on one H100.", "search for sites and paths on the learned potential PET-MAD-S v1.6.0, corrected to the DFT points so far, 7 runs (109 atoms): 159 to 575 s each on 8 vCPUs (AMD EPYC, Intel Xeon).", "r²SCAN+rVV10 points that settle a minimum, and its search for lower states, in the DFT code, 3 runs (109 atoms): 80 to 229 s each on one H100.", "r²SCAN+rVV10 points that settle a saddle, and its search for lower states, in the DFT code, 3 runs (109 atoms): 102 to 195 s each on one H100.", "r²SCAN+rVV10 single point of a clean slab, with the search for lower states, in the DFT code (108 atoms): 113 s on one H100.", "r²SCAN+rVV10 states of a free atom in the DFT code (1 atoms): 224 s on 8 vCPUs (AMD EPYC).", "r²SCAN+rVV10 single points for the adatom's vibrations in the DFT code, 6 runs (109 atoms): 35 to 86 s each on one H100.", "PBEsol relaxation of a bulk metal in the DFT code (2 atoms): 9 s on 8 vCPUs (AMD EPYC).", "PBEsol relaxation of a clean slab, 2 runs (108 atoms): 11 to 28 s each on one H100.", "PBEsol single point of a clean slab, with the search for lower states, in the DFT code (108 atoms): 26 s on one H100.", "PBEsol states of a free atom in the DFT code (1 atoms): 49 s on 8 vCPUs (AMD EPYC).", "PBEsol points that settle a minimum, and its search for lower states, in the DFT code, 3 runs (109 atoms): 32 to 40 s each on one H100.", "PBEsol points that settle a saddle, and its search for lower states, in the DFT code, 3 runs (109 atoms): 48 to 56 s each on one H100.", "RPBE relaxation of a bulk metal in the DFT code (2 atoms): 9 s on 8 vCPUs (AMD EPYC).", "RPBE relaxation of a clean slab, 2 runs (108 atoms): 13 to 44 s each on one H100.", "RPBE single point of a clean slab, with the search for lower states, in the DFT code (108 atoms): 28 s on one H100.", "RPBE states of a free atom in the DFT code (1 atoms): 86 s on 8 vCPUs (AMD EPYC).", "RPBE points that settle a minimum, and its search for lower states, in the DFT code, 4 runs (109 atoms): 41 to 47 s each on one H100.", "RPBE points that settle a saddle, and its search for lower states, in the DFT code, 4 runs (109 atoms): 39 to 70 s each on one H100.", "RPBE single points that steer the search in the DFT code (109 atoms): 20 s on one H100."]}